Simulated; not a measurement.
{"formula": "Ca2Mg3Pd4", "space_group": "Cmce", "property": "Bader charges", "method": {"name": "r²SCAN, with Bader's analysis of the density", "program": "our DFT code", "known_error": "In our tests on over 100 crystals, our DFT code's and VASP's mean charges of an element differed by 0.01 e in the median, and by about 0.3 e at most, in perchlorates, where our DFT code's match a calculation with all the electrons."}, "notes": ["Sites are numbered by element in the order of the structure's list, and are given only where an element's atoms differ by 0.05 e or more.", "A Bader charge is not an oxidation state: in a salt it's usually smaller, and in an alloy it also counts how the atoms share the space.", "Our own script averages the atoms' charges, and gives any maximum of the density on a bond between two like atoms of a non-metal or metalloid to those atoms.", "Electrons between the atoms, as in an electride, count as an atom's unless the density has a maximum there."], "values": {"mean_charges_e": {"Ca": 1.36, "Mg": 1.46, "Pd": -1.77}, "charges_of_unlike_sites_e": {"Pd1": -1.46, "Pd2": -2.09}, "mean_basin_volumes_Å3": {"Ca": 14.3, "Mg": 7.0, "Pd": 32.0}}, "structure": {"cell": {"a": 5.903, "b": 16.361, "c": 7.351}, "sites": [["Ca", "8f", 0, 0.1018, 0.4128], ["Mg", "4a", 0, 0, 0], ["Mg", "8e", 0.25, 0.2686, 0.25], ["Pd", "8e", 0.25, 0.4311, 0.25], ["Pd", "8f", 0, 0.1673, 0.0231]], "relaxed_in": "r²SCAN", "starting_structure": "a calculated one from the Alexandria database"}, "ground_state": {"method": "r²SCAN", "program": "our DFT code", "energy_above_hull_meV_per_atom": 61, "magnetic_order": "none"}, "run_times": {"this_property": ["Our DFT code, r²SCAN single point with Bader charges (18 atoms, 240 k-points): 14 s on 16 vCPUs (AMD EPYC)."]}}